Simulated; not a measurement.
{"formula": "ZnSnAs2", "space_group": "P-4m2", "property": "Seebeck coefficient against doping and temperature", "of": {"carriers": "holes"}, "method": {"name": "Boltzmann equation at a constant relaxation time, on r²SCAN's bands with spin–orbit coupling and without rVV10", "program": "The DFT code and BoltzTraP2 26.3.1", "known_error": "In our tests on six undoped semimetals at 300 K, it had the wrong sign in four, and missed the measured coefficients by 9 to 177 μV/K. In later tests with the DFT code on ScAs and WSi₂, whose bands overlap by over 1 eV, it had the right signs, and missed their small coefficients by up to 7 μV/K. In our tests on 18 doped crystals with gaps under 1 eV in r²SCAN, it missed 76 measured coefficients by 24 μV/K in the median, and nine in ten by under 100."}, "notes": ["BoltzTraP2 interpolated the bands from 199 k-points that symmetry leaves distinct, and misses further points near the edges by about 1 meV.", "The undoped values hang on the gap, and the coefficient above all on the assumption that electrons and holes have the same relaxation time.", "Each mass is that of one parabolic band with as many holes and the same conductivity or Seebeck coefficient. Those are of the holes alone, and count the undoped crystal's own among them.", "The values without an axis are for grains of all orientations side by side.", "While one sign of carrier conducts, the coefficient depends on how the relaxation time changes with energy, and not on its length. The second set of values has scattering in proportion to the density of states, which in doped crystals missed measurements by more, nearly always falling short, and sometimes had the wrong sign.", "Doping only moves the Fermi level in the static crystal's bands, which is crude at 10²¹ per cm³. Phonon drag and polarons are left out, and whether the crystal can be so doped or so heated isn't calculated.", "The remaining notes are on the crystal's structure and ground state.", "The ground state's two gaps alone don't show whether spin–orbit coupling has inverted the bands."], "caution": "Some of these results are doubtful; see the notes after them.", "structure": {"cell": {"a": 4.143, "c": 5.81}, "sites": [["Zn", "1a", 0, 0, 0], ["Sn", "1c", 0.5, 0.5, 0.5], ["As", "2g", 0, 0.5, 0.2244]], "relaxed_in": "r²SCAN+rVV10", "starting_structure": "a calculated one from the Materials Project"}, "values": {"net_doping_per_cm3": [1e+18, 1e+19, 1e+20, 1e+21], "seebeck_coefficient_microvolt_per_K": {"300 K": [280, 213, 98, 38], "600 K": [-87, 235, 178, 73], "900 K": [-95, 30, 226, 104]}, "seebeck_coefficient_with_scattering_by_density_of_states_microvolt_per_K": {"300 K": [-182, 12, 44, 18], "600 K": [-91, -151, 28, 33], "900 K": [-61, -86, -63, 45]}, "seebeck_coefficient_by_axis_microvolt_per_K": {"a": {"300 K": [268, 206, 97, 37], "600 K": [-93, 226, 174, 72], "900 K": [-103, 17, 220, 103]}, "c": {"300 K": [321, 231, 102, 39], "600 K": [-70, 262, 188, 75], "900 K": [-73, 63, 239, 106]}}, "conductivity_over_relaxation_time_1e18_per_ohm_m_s": {"300 K": [0.1, 0.73, 6.2, 55], "600 K": [0.58, 0.78, 6.1, 54], "900 K": [2.0, 1.8, 6.0, 53]}, "conductivity_over_relaxation_time_by_axis_1e18_per_ohm_m_s": {"a": {"300 K": [0.12, 0.81, 6.7, 55], "600 K": [0.66, 0.85, 6.4, 54], "900 K": [2.2, 1.9, 6.3, 53]}, "c": {"300 K": [0.068, 0.57, 5.3, 56], "600 K": [0.43, 0.64, 5.3, 55], "900 K": [1.6, 1.5, 5.5, 54]}}, "undoped_seebeck_coefficient_microvolt_per_K": {"300 K": -164, "600 K": -137, "900 K": -107}, "undoped_seebeck_coefficient_with_scattering_by_density_of_states_microvolt_per_K": {"300 K": -150, "600 K": -75, "900 K": -57}, "undoped_seebeck_coefficient_by_axis_microvolt_per_K": {"a": {"300 K": -166, "600 K": -139, "900 K": -114}, "c": {"300 K": -156, "600 K": -129, "900 K": -87}}, "undoped_conductivity_over_relaxation_time_1e18_per_ohm_m_s": {"300 K": 0.091, "600 K": 0.65, "900 K": 2.0}, "undoped_conductivity_over_relaxation_time_by_axis_1e18_per_ohm_m_s": {"a": {"300 K": 0.11, "600 K": 0.74, "900 K": 2.3}, "c": {"300 K": 0.056, "600 K": 0.48, "900 K": 1.6}}, "undoped_carriers_of_each_sign_per_cm3": {"300 K": 1e+17, "600 K": 1.8e+18, "900 K": 7.7e+18}, "fermi_level_below_the_valence_band_top_eV": {"300 K": [-0.02, 0.04, 0.15, 0.42], "600 K": [-0.1, -0.02, 0.13, 0.41], "900 K": [-0.13, -0.09, 0.08, 0.4]}, "conductivity_mass_in_electron_masses": {"300 K": [0.32, 0.39, 0.45, 0.51], "600 K": [0.43, 0.43, 0.47, 0.52], "900 K": [0.47, 0.47, 0.48, 0.53]}, "seebeck_mass_in_electron_masses": {"300 K": [0.36, 0.5, 0.76, 1.3], "600 K": [0.68, 0.71, 0.86, 1.3], "900 K": [0.88, 0.89, 0.97, 1.3]}, "highest_power_factor_over_relaxation_time_1e10_W_per_m_K2_s": {"300 K": 8.1, "600 K": 29, "900 K": 58}, "doping_at_that_power_factor_per_cm3": {"300 K": 7e+20, "600 K": 8e+20, "900 K": 1e+21}, "seebeck_coefficient_at_that_power_factor_microvolt_per_K": {"300 K": 45, "600 K": 80, "900 K": 104}, "with_a_coefficient_of_at_least_100_microvolt_per_K": {"highest_power_factor_over_relaxation_time_1e10_W_per_m_K2_s": {"300 K": 6.0, "600 K": 28}, "doping_at_that_power_factor_per_cm3": {"300 K": 9e+19, "600 K": 5e+20}, "seebeck_coefficient_at_that_power_factor_microvolt_per_K": {"300 K": 102, "600 K": 101}}, "gap_of_these_bands_eV": 0.08}, "ground_state": {"method": "r²SCAN+rVV10", "program": "dft", "energy_above_hull_meV_per_atom": 0, "magnetic_order": "none"}, "notes_on_the_results": {"notes": ["The undoped crystal's own electrons and holes change the coefficient by 10 μV/K or more up to 10¹⁸ per cm³ at 300 K, up to 10¹⁹ at 600 K and up to 10²⁰ at 900 K, and the second set's often at heavier doping and lower temperature too. Those values, of which some even have their sign reversed, hang on the gap, and on giving electrons and holes the same relaxation time. r²SCAN usually makes a gap too narrow. HSE06 gives these bands a gap of 0.42 eV.", "The bands have a gap of 0.08 eV, against a gap of 0.17 eV without spin–orbit coupling. A narrow gap or an overlap can change much with the method, and these results with it.", "Within 0.3 eV of their top, the valence bands have maxima at Γ (one valley) and at Γ (one valley, 0.10 eV lower).", "The highest power factor is sought among the dopings of 10¹⁷ to 10²¹ per cm³ that give the coefficient the carriers' own sign, and leave the Fermi level within 0.5 eV of the gap. At 900 K it is still rising at one of those limits. At 300 and 600 K its coefficient is under 100 μV/K in size, so the carriers' own conduction of heat would leave a poor thermoelectric.", "The remaining notes are on the crystal's structure and ground state.", "In r²SCAN+rVV10, a gap as narrow as this crystal's is often half the real one, or less."]}, "run_times": {"this_property": ["r²SCAN single point, 2 runs (4 atoms): 4 s (96 k-points) and 7 s (392 k-points) on 4 vCPUs (AMD EPYC).", "r²SCAN single point with band energies, 3 runs (4 atoms, 216 k-points): from 6 s (bands at 14 k-points) to 12 s (bands at 138 k-points) on 4 vCPUs (AMD EPYC), summing to 24 s.", "r²SCAN+SOC single point with band energies, 2 runs (4 atoms, 245 k-points): 15 s (bands at 27 k-points) and 22 s (bands at 50 k-points) on 4 vCPUs (AMD EPYC).", "r²SCAN+SOC single point with band energies, 2 runs (4 atoms, 245 k-points): 9 s (bands at 85 k-points) and 10 s (bands at 73 k-points) on 16 vCPUs (AMD EPYC).", "BoltzTraP2, band interpolation and Boltzmann transport (4 atoms, 8 bands, 199 irreducible k-points): 16 s on 4 vCPUs (AMD EPYC).", "BoltzTraP2, band interpolation and search for valleys (4 atoms, 8 bands, 199 irreducible k-points): 20 s on 4 vCPUs (AMD EPYC).", "Together these used 12 vCPU-minutes."]}}